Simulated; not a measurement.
{"fragment": "Co(Me-amd)2", "formula": "CoC8H18N4", "covered_by": "Me-amd*, 4 in the cell, or 2.6 a nm²", "abbreviations": {"Me-amd": "N,N'-dimethylacetamidinate, C4H9N2"}, "face": "CoSi(100)", "about": "Part of a network of reactions for the thermal atomic layer deposition of CoSi on itself. The slab was cut from the crystal at rev-vdW-DF2's lattice (a = 4.419 Å), and is 7.5 Å thick, with its lowest 50% of atoms held and Co and Si outermost. In rev-vdW-DF2 it had the lowest surface energy, by only 1 to 3%, of 29 endings of 6 low-index faces that aren't polar, each in its smallest cell, at chemical potentials midway between those of the film's equilibria with its two neighbouring solids. In rev-vdW-DF2's tests of this slab with Cl, CO and an adatom, a finer k-mesh than the energies' moved an energy of adsorption by up to 0.008 eV (0.5%), a wider cell (where the site was the same) by 0.005 eV (0.3%), and more held layers by 0.01 eV (0.7%), where the percentages are of those energies' mean size. The clean slab has no moment in rev-vdW-DF2, but r²SCAN+rVV10 has a magnetic state that is 20 meV an atom lower, which isn't used.", "method": "Plane-wave PAW DFT in our DFT code. rev-vdW-DF2 made the structures and vibrations, from starts that learned potentials proposed, and r²SCAN+rVV10, optB88-vdW and RPBE are single points on those structures. optB88-vdW is close kin to rev-vdW-DF2, so their agreement shows little. RPBE has no dispersion, so it binds large fragments too weakly, to the slab and to each other. A star marks what is adsorbed. Energies are electronic, with no zero-point energy unless they say so. PET-MAD ran with D3 dispersion. The slab is Co64Si64, with its lowest 64 atoms held, in a cell of 1.56 nm² by 30 Å, with a dipole correction. Its k-mesh is 2×2 shifted for structures and 2×2 shifted for energies, which are extrapolated from a Gaussian smearing of 0.2 eV. Each energy had a search for lower electronic states. rev-vdW-DF2's also tested for a magnet, and the other methods have spin only where it found one. In a bond or a structure the slab's atoms are marked (s) and the layer's (l), and z is from the slab's highest atom under the layer alone. Atoms count as bonded within 1.22 times the sum of their covalent radii plus 0.1 Å, and hollows of different stacking aren't told apart. Wavenumbers are with the slab held still, so by the reduced mass the stretch of a bond to one of its atoms is too low, by up to about half where that atom is much the lighter. The layer is held still too, so the stretch of a heavy atom's bond to one of its light atoms can be several times too low. The layer's copies are spectators, and whatever the equation names is added to them. Every structure has that same count, which stay whole on the slab but are arranged anew, and its energy is taken against the layer alone, as its own search arranged it, which needn't be the lowest way. What is added can squeeze the spectators into the rest of a small cell, which can cost more than on a wide face at this coverage. Only a metal atom that is added, bare or in a complex, may bond to spectators, and not if one of its ligands is their like. Any other bond to one counts as another species, and so as another step. Whether such a layer would form, or last at a process's temperature, isn't tested here.", "the_layer_alone_in_rev-vdW-DF2": {"copies_by_their_bonds": {"N to 1 Co; N to 1 Si": 4}}, "known_errors": ["Against 9 binding energies of H, O and small molecules on Ru, Rh and Ir, derived from measurements, the mean absolute error was 0.33 eV (29% of the mean size) in rev-vdW-DF2, 0.49 (43%) in r²SCAN+rVV10, 0.33 (29%) in optB88-vdW and 0.29 (25%) in RPBE. In rev-vdW-DF2, all of them were too strong. RPBE's error is mostly that of NH₃ and two alkanes, which it binds too weakly or not at all. In rev-vdW-DF2, 7 differences between them of over 0.2 eV (0.61 on average) were 25% off, and 100% had the right sign. So rev-vdW-DF2 missed our pass mark (0.2 eV and 25%, with differences under 50% off and 85% right in sign). Trends between faces are barely tested. No measured case had a halogen, a precursor or a large ligand, or was on Mo or a compound.", "In all 26 whole reactions that were checked against tabulated enthalpies (of metal halides, carbonyls and RuO₄), all four methods put the way from the gaseous precursor to the film too far uphill, by a mean 1.6 to 1.9 eV a molecule (47% to 57% of the mean size). Their spread doesn't show this error, and how it's shared among the steps is unknown.", "That check is of clean faces. Among spectators only two values were checked, water's binding among O on Ru and CO's barrier to burning among O on Rh (with 0.44 of a layer, against the measured 0.5), and the mean absolute error was 0.18 eV (20% of the mean size) in rev-vdW-DF2, 0.33 (37%) in r²SCAN+rVV10, 0.18 (21%) in optB88-vdW and 0.27 (30%) in RPBE. These are too few for a pass.", "A lower arrangement may exist. A fragment that is no step's reactant has seldom had such a start.", "Of 161 random states and tops on covered faces, a search twice as long from another seed found one lower by over 0.1 eV for 29 (18%), by 1.12 eV at most, and only a higher one for 25. It found one for 1 of the 2 that had none.", "In 14 random cases with no spin in the narrower cells, VASP's r²SCAN+rVV10 gave the saddles' heights over their two ends within 0.008 eV of this program's on average (1.0% of their mean size), and 0.04 eV at worst."], "search": "The learned potential PET-MAD relaxed 56 starts, and then 48 changes to the lowest. The starts brought the free molecule down onto the layer or into a hole in it, or took its poses from the clean face, so a lower form may lie behind a barrier. One more had DFT's state on the clean face, held while the spectators settled. Another learned potential relaxed the lowest again. DFT relaxed 5 of the proposed structures.", "reaction": "Co(Me-amd)2(g) → Co(Me-amd)2*", "its_energy_eV": {"covered": {"rev-vdW-DF2": -1.11, "r²SCAN+rVV10": -1.19, "optB88-vdW": -1.37, "RPBE": 3.99, "range": "5.36 eV, 280% of their mean size (0.26 eV without RPBE)", "signs": "differ, but only by RPBE's"}, "clean": {"rev-vdW-DF2": -4.86, "r²SCAN+rVV10": -4.98, "optB88-vdW": -4.9, "RPBE": -2.43}}, "rise_from_the_clean_face_eV": {"rev-vdW-DF2": 3.75, "r²SCAN+rVV10": 3.79, "optB88-vdW": 3.53, "RPBE": 6.42, "range": "2.89 eV, 66% of their mean size (0.26 eV without RPBE)", "signs": "agree"}, "in_rev-vdW-DF2": {"bonded": "Co to 3 Co and 2 Si; N to 1 Co (×2); N to 1 Si", "bonded_on_the_clean_face": "Co to 3 Co and 2 Si; N to 1 Co (×2); N to 1 Si", "bonds_to_the_slab_Å": {"Co1–Si(s)": [2.21, 2.23], "Co1–Co(s)": [2.44, 2.63, 2.69], "N12–Co(s)": [2.01], "N21–Si(s)": [1.91], "N27–Co(s)": [1.97]}, "own_bonds_Å": {"Co1–N6": 1.91, "C2–N6": 1.45, "N6–C7": 1.33, "C7–C8": 1.52, "C7–N12": 1.33, "N12–C13": 1.45, "C17–N21": 1.45, "N21–C22": 1.34, "C22–C23": 1.51, "Co1–N27": 2.16, "C22–N27": 1.34, "N27–C28": 1.46}, "bader_charge_e": -1.11, "bader_charges_e": {"Co1": 0.15, "C2": 0.35, "N6": -1.12, "C7": 1.02, "C8": 0.01, "N12": -1.1, "C13": 0.34, "C17": 0.33, "N21": -1.36, "C22": 0.97, "C23": 0.02, "N27": -1.1, "C28": 0.31}, "work_function_eV": {"the_layer_alone": 2.69, "with_it": 2.38}, "moment_of_the_cell_μB": 1.88, "to_the_nearest_spectators_Å": ["N21–H(l) 2.14", "H20–N(l) 2.25", "C17–H(l) 2.30"], "structure_Å": "Co1 0.00 0.00 1.00; C2 -0.71 1.03 3.67; H3 -0.70 2.09 4.00; H4 -0.67 0.42 4.59; H5 -1.68 0.84 3.19; N6 0.35 0.74 2.72; C7 1.61 1.07 3.03; C8 1.96 1.43 4.47; H9 1.12 1.28 5.15; H10 2.30 2.47 4.56; H11 2.80 0.80 4.81; N12 2.55 1.07 2.10; C13 3.82 1.60 2.55; H14 3.70 2.64 2.89; H15 4.26 1.04 3.39; H16 4.52 1.59 1.72; C17 -3.99 -1.63 2.72; H18 -4.05 -2.64 3.16; H19 -4.08 -0.90 3.54; H20 -4.84 -1.53 2.04; N21 -2.77 -1.47 1.95; C22 -1.62 -1.74 2.58; C23 -1.59 -1.93 4.08; H24 -1.81 -2.98 4.34; H25 -0.61 -1.69 4.49; H26 -2.34 -1.30 4.58; N27 -0.51 -1.92 1.84; C28 0.69 -2.39 2.54; H29 1.02 -1.70 3.34; H30 1.50 -2.46 1.80; H31 0.52 -3.40 2.97; Co(s) -1.34 0.15 -1.04; Si(s) 0.89 -0.77 -0.90; Si(s) 0.25 1.88 -0.13; Co(s) 2.42 0.75 0.12; Co(s) -0.61 -2.32 -0.08; Si(s) -2.80 -1.32 0.04; H(l) -2.83 -3.60 1.77; N(l) -6.92 -2.37 1.89; H(l) -4.58 0.45 1.94"}, "notes": ["Each method takes the free molecule at its own lowest spin, with 1 unpaired electron in rev-vdW-DF2, but 3 in r²SCAN+rVV10. On the surface they all began from rev-vdW-DF2's spin, so one that favours another may bind it too weakly, by up to several tenths of an eV."], "notes_on_the_results": {"doubts": ["Co(Me-amd)2*, with the layer, moves an atom of the slab by about 0.99 Å, so it doesn't simply lie on the face as that was cut.", "Co(Me-amd)2* has a moment, but r²SCAN+rVV10 would make the whole slab a magnet. So that method ran without spin, and its energy includes rev-vdW-DF2's change with spin, of -0.08 eV.", "Co(Me-amd)2* on the clean face has a moment, but r²SCAN+rVV10 would make the whole slab a magnet. So that method ran without spin, and its energy includes rev-vdW-DF2's change with spin, of -0.06 eV."]}, "run_times": ["a search for a fragment's layers with the learned potential PET-MAD (248 atoms): 10,028 s on 16 vCPUs (AMD EPYC).", "anneals by molecular dynamics, and relaxations with a learned potential, and not DFT (188 atoms): 56 s on one shared H100.", "relaxations with a learned potential, and not DFT, 2 runs (188 to 219 atoms): 2 to 5 s each on one shared H100.", "rev-vdW-DF2 relaxation of a slab in our DFT code, 10 runs (188 to 219 atoms): 474 to 1,783 s each on 16 vCPUs (AMD EPYC, Intel Xeon).", "rev-vdW-DF2 single point on a slab in our DFT code, with a search for lower electronic states, 9 runs (188 to 219 atoms): 75 to 1,800 s each on 16 vCPUs (AMD EPYC, Intel Xeon).", "a search for a fragment's poses with the learned potential PET-MAD (159 atoms): 3,220 s on 16 vCPUs (AMD EPYC).", "a search for a fragment's poses among spectators with the learned potential PET-MAD (219 atoms): 3,188 s on 16 vCPUs (AMD EPYC).", "a search for spectators' places around a held fragment with the learned potential PET-MAD (219 atoms): 436 s on 16 vCPUs (AMD EPYC).", "r²SCAN+rVV10 single point on a slab in our DFT code, with a search for lower electronic states, 4 runs (188 to 219 atoms): 348 to 381 s each on 16 vCPUs (AMD EPYC).", "optB88-vdW single point on a slab in our DFT code, with a search for lower electronic states, 4 runs (188 to 219 atoms): 126 to 1,889 s each on 16 vCPUs (AMD EPYC, Intel Xeon).", "RPBE single point on a slab in our DFT code, with a search for lower electronic states, 4 runs (188 to 219 atoms): 50 to 1,795 s each on 16 vCPUs (AMD EPYC, Intel Xeon).", "rev-vdW-DF2 force constants of an adsorbate by finite differences in our DFT code, 6 runs (219 atoms): 2,259 to 5,112 s each on 16 vCPUs (AMD EPYC, Intel Xeon).", "rev-vdW-DF2 relaxation with a molecule's height held in our DFT code, with the learned potential PET-MAD choosing the steps (219 atoms): 2,192 s on 16 vCPUs (AMD EPYC)."]}